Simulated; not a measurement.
{"material": "amorphous SiO₂/largely crystalline HfO₂ with an oxide layer of 75% Sn and 25% Lu", "family": "dipole layers between amorphous silica and largely crystalline hafnia", "design": {"dopant": "Lu", "codopant": "Sn", "share": 75}, "added_cations_1e14_per_cm2": {"Lu": 1.81, "Sn": 5.44}, "method": "Learned potentials made this structure. NEP89 quenched the two films, and PET-MAD relaxed them, and then, with every mass set to 25 u, melted the middle of the stack at 5000 K, held it at 3200 K for 4.5 ps, cooled it to 1400 K in 9 ps and then to 100 K, and relaxed it. r²SCAN at 500 eV (PAW, Γ point, dipole correction) then relaxed it for up to 12 steps, towards 0.12 eV/Å. Atoms tagged 0 stayed where the potentials put them, and those tagged 2 moved as one body. The undoped stacks' and crystalline oxides' values were calculated beforehand in the DFT code, with the same PAW files. A threshold shift is the vacuum step of a blank, which is the same stack with a layer of HfO₂, less this stack's.", "check_against_measurements": "This method missed its check: for six elements, differences between mean shifts were 0.32 V off, where 0.25 was allowed and predicting no change gives 0.44. That supports a large change's direction, and not its size. The other quantities are unchecked. No measured shift was compared for Lu. No measured shift was compared for Sn.", "limits": "There is no silicon channel, gate metal or fixed charge, and the layer was put at the interface by hand. The potentials have no explicit long-range electrostatics. PET-MAD's energies favour large dipoles more than r²SCAN's do, so it probably exaggerates differences between layers. The slab's free faces can set its gap. The melt's height is fixed by an assumed volume for each oxide, which the added thickness mostly repeats.", "note": "This is one small glass. Its step scatters from glass to glass by 0.6 to 1.2 V, depending on the layer, so only the mean of many is a prediction. A state's shares are as the DFT code divides it among the atoms, and another division would give other shares.", "zero_of_the_shifts": "The blank only adds HfO₂ to HfO₂, which should shift nothing, yet its vacuum step lies 0.26 ± 0.05 V from that of the stack with no layer, for an unknown cause. So the zero of these shifts is unsure by about that much, and those from the blank were mostly more negative than the measured ones. This layer's mean shift is negative from the blank and positive from the stack with no layer, so the calculation doesn't show which way it moves a threshold.", "threshold_shift_of_all_cells_V": {"mean": -0.09, "standard_error": 0.071, "cells": 122, "mean_from_the_stack_with_no_layer": 0.162}, "r2SCAN": {"vacuum_step_hafnia_less_silica_eV": -1.87, "slab_gap_eV": 2.804, "highest_filled_state_shares": {"O": 0.93, "Si": 0.03, "Hf": 0.01, "Sn": 0.0, "Lu": 0.02}, "lowest_empty_state_shares": {"O": 0.58, "Si": 0.01, "Hf": 0.08, "Sn": 0.31, "Lu": 0.01}, "threshold_shift_V": -0.036, "largest_force_left_eV_per_angstrom": 0.082, "dopants": {"Lu": {"effective_coordination_number": 5.89, "oxygen_bond_angstrom": 2.253, "share_of_its_oxygens_on_Si": 0.23, "share_of_its_oxygens_on_Hf": 0.69}, "Sn": {"effective_coordination_number": 4.6, "oxygen_bond_angstrom": 2.009, "share_of_its_oxygens_on_Si": 0.33, "share_of_its_oxygens_on_Hf": 0.54}}, "Si_O_Si_bridges": 43, "oxygens_on_one_Si": 11, "O_O_bonds": 0}, "structure_from_the_learned_potentials": {"cell_angstrom": [10.5, 10.5, 29.0], "elements": "O O O O O Si O Si O O O O Si O Si O Si O Si O O O O Si O Si Si Si O Si O O O Si O Si Si O Si Si O O Si O O Si O Si O O O O O O O Si Si O O O O Si O O O O O O Si O O Si O Hf O O O O Hf Hf O O Hf O O Hf O O Hf O Hf O O O O O Hf O Hf O O O O O O O Hf O O O Hf Hf Hf O O Hf O Hf Hf O O O Hf Hf Hf O O O O O O Hf Hf Hf O O Hf O O O O O O Hf Sn O O O O Lu Sn O O Sn O O Sn O Sn O O O Sn O O O Lu", "tags": "00010111010101100110000000010110111000000010110111001100010111111011110112222121121122112121222212112222122121122112121222111122211211121111121211111111111111111111111", "positions_angstrom": [[1.98, 3.914, 7.788], [7.871, 2.614, 7.906], [5.545, 5.747, 6.41], [3.376, 7.532, 11.502], [4.013, 0.08, 5.83], [0.468, 10.123, 10.218], [3.916, 4.977, 10.469], [0.833, 4.684, 11.576], [9.98, 6.447, 5.028], [7.846, 6.64, 11.4], [4.756, 4.007, 8.178], [8.293, 2.386, 10.557], [0.583, 4.335, 8.518], [7.227, 9.8, 9.423], [4.259, 8.9, 11.31], [0.914, 9.46, 8.768], [7.845, 2.907, 6.291], [7.391, 4.131, 12.124], [2.883, 0.891, 9.679], [8.814, 4.104, 5.77], [8.344, 1.584, 5.456], [6.611, 7.559, 8.087], [1.002, 4.284, 5.375], [5.262, 9.753, 6.446], [1.362, 9.98, 6.254], [8.335, 0.04, 5.978], [10.143, 5.045, 5.869], [8.023, 7.627, 12.668], [5.351, 8.254, 5.823], [0.576, 3.498, 16.887], [9.43, 7.761, 13.489], [2.798, 0.661, 8.082], [0.947, 3.178, 12.112], [7.895, 10.278, 10.8], [7.181, 0.007, 18.311], [9.176, 7.733, 5.667], [5.084, 4.227, 6.608], [10.095, 8.07, 6.964], [2.203, 3.553, 6.2], [0.196, 9.522, 7.319], [6.27, 3.27, 6.04], [4.989, 9.603, 8.033], [6.875, 2.519, 11.505], [9.394, 0.018, 7.233], [9.415, 0.058, 10.332], [4.474, 3.632, 9.729], [2.123, 1.965, 5.895], [3.514, 5.933, 11.746], [3.795, 0.126, 17.917], [5.843, 3.092, 10.386], [6.756, 10.362, 6.317], [8.835, 9.25, 5.049], [4.604, 5.617, 12.905], [5.408, 8.268, 10.332], [10.26, 2.956, 8.691], [2.582, 0.539, 6.483], [6.294, 7.138, 6.54], [3.59, 10.139, 10.45], [7.734, 7.048, 5.859], [2.013, 5.545, 12.25], [8.468, 4.698, 9.676], [8.394, 5.13, 11.25], [6.944, 0.814, 11.64], [9.836, 5.17, 11.972], [1.382, 0.947, 10.297], [10.331, 5.324, 7.471], [3.486, 2.365, 9.926], [0.943, 4.92, 9.967], [8.703, 3.12, 9.196], [7.066, 4.542, 15.182], [3.7, 4.014, 5.792], [6.045, 8.792, 8.977], [10.12, 10.12, 17.887], [1.814, 7.421, 22.444], [5.312, 0.738, 23.971], [0.064, 1.051, 22.145], [5.311, 3.545, 23.909], [8.749, 7.663, 20.252], [8.815, 2.171, 22.439], [5.499, 1.173, 18.498], [1.833, 7.714, 20.252], [1.812, 0.738, 23.966], [10.471, 8.708, 16.527], [5.714, 1.581, 16.243], [5.315, 8.798, 23.918], [5.315, 7.422, 22.448], [1.885, 8.017, 16.681], [5.291, 10.248, 20.025], [3.565, 10.087, 23.543], [7.018, 7.728, 18.411], [0.066, 10.089, 23.541], [0.488, 5.021, 17.543], [3.563, 1.052, 22.151], [8.814, 5.986, 23.969], [5.309, 5.984, 23.971], [7.068, 8.83, 21.966], [3.431, 9.363, 19.943], [0.064, 6.304, 22.149], [8.845, 1.135, 18.663], [5.375, 7.712, 20.35], [1.812, 5.985, 23.965], [3.563, 6.305, 22.149], [1.81, 3.545, 23.904], [7.063, 6.306, 22.156], [5.473, 2.379, 20.243], [3.557, 3.575, 21.954], [0.061, 4.834, 23.534], [4.525, 3.677, 15.276], [0.063, 8.825, 21.963], [7.258, 2.576, 18.214], [0.181, 3.698, 19.862], [3.56, 4.835, 23.535], [5.312, 2.171, 22.442], [8.891, 10.244, 20.162], [1.627, 5.093, 19.906], [7.065, 10.088, 23.547], [6.819, 5.191, 17.955], [1.812, 2.17, 22.435], [5.268, 6.535, 18.682], [1.817, 8.796, 23.913], [8.812, 3.547, 23.908], [0.059, 3.576, 21.951], [1.897, 6.504, 18.51], [8.658, 6.552, 18.49], [0.092, 9.091, 19.874], [1.683, 10.238, 19.889], [7.062, 3.579, 21.956], [7.064, 1.056, 22.158], [8.815, 8.797, 23.921], [5.932, 2.435, 12.986], [3.589, 5.497, 18.181], [7.062, 4.836, 23.54], [7.033, 3.862, 19.852], [7.048, 9.119, 19.906], [9.832, 0.987, 13.173], [8.818, 0.739, 23.968], [3.562, 1.994, 16.028], [1.736, 2.526, 20.298], [5.401, 5.037, 20.063], [10.451, 3.288, 15.407], [8.842, 2.41, 20.294], [3.572, 8.829, 21.961], [8.848, 4.946, 19.687], [8.815, 7.424, 22.449], [10.202, 9.553, 13.132], [7.204, 9.8, 14.977], [0.73, 9.159, 11.502], [6.913, 7.16, 13.755], [4.838, 9.468, 12.674], [3.523, 3.801, 19.709], [3.691, 8.999, 16.597], [10.181, 2.658, 18.045], [4.543, 2.958, 17.918], [6.14, 3.587, 16.656], [0.454, 9.66, 14.937], [10.493, 7.537, 18.404], [0.647, 2.292, 13.817], [2.057, 2.886, 17.04], [5.762, 4.305, 13.71], [8.047, 9.142, 11.997], [3.95, 10.417, 15.265], [3.649, 8.01, 18.452], [7.01, 7.981, 15.559], [8.766, 7.5, 16.466], [5.235, 7.637, 16.428], [2.436, 1.904, 14.423], [5.718, 0.335, 13.933]]}, "structure_after_r2SCAN": {"cell_angstrom": [10.5, 10.5, 29.0], "elements": "O O O O O Si O Si O O O O Si O Si O Si O Si O O O O Si O Si Si Si O Si O O O Si O Si Si O Si Si O O Si O O Si O Si O O O O O O O Si Si O O O O Si O O O O O O Si O O Si O Hf O O O O Hf Hf O O Hf O O Hf O O Hf O Hf O O O O O Hf O Hf O O O O O O O Hf O O O Hf Hf Hf O O Hf O Hf Hf O O O Hf Hf Hf O O O O O O Hf Hf Hf O O Hf O O O O O O Hf Sn O O O O Lu Sn O O Sn O O Sn O Sn O O O Sn O O O Lu", "tags": "00010111010101100110000000010110111000000010110111001100010111111011110112222121121122112121222212112222122121122112121222111122211211121111121211111111111111111111111", "positions_angstrom": [[1.98, 3.914, 7.788], [7.871, 2.614, 7.906], [5.545, 5.747, 6.41], [3.388, 7.562, 11.468], [4.013, 0.08, 5.83], [0.487, 10.133, 10.194], [3.938, 4.974, 10.477], [0.85, 4.723, 11.523], [9.98, 6.447, 5.028], [7.975, 6.729, 11.228], [4.756, 4.007, 8.178], [8.34, 2.441, 10.568], [0.583, 4.335, 8.518], [7.258, 9.799, 9.371], [4.302, 8.91, 11.294], [0.914, 9.46, 8.768], [7.845, 2.907, 6.291], [7.343, 4.257, 11.982], [2.903, 0.896, 9.676], [8.814, 4.104, 5.77], [8.344, 1.584, 5.456], [6.611, 7.559, 8.087], [1.002, 4.284, 5.375], [5.262, 9.753, 6.446], [1.362, 9.98, 6.254], [8.335, 0.04, 5.978], [10.143, 5.045, 5.869], [8.105, 7.631, 12.556], [5.351, 8.254, 5.823], [0.782, 3.416, 16.665], [9.498, 7.762, 13.398], [2.798, 0.661, 8.082], [1.019, 3.193, 11.96], [7.926, 10.286, 10.738], [7.403, -0.06, 18.063], [9.176, 7.733, 5.667], [5.084, 4.227, 6.608], [10.095, 8.07, 6.964], [2.203, 3.553, 6.2], [0.196, 9.522, 7.319], [6.27, 3.27, 6.04], [4.989, 9.603, 8.033], [6.899, 2.542, 11.441], [9.394, 0.018, 7.233], [9.44, 0.098, 10.298], [4.472, 3.63, 9.717], [2.123, 1.965, 5.895], [3.52, 5.964, 11.722], [4.036, 0.009, 17.712], [5.849, 3.051, 10.321], [6.756, 10.362, 6.317], [8.835, 9.25, 5.049], [4.602, 5.684, 12.894], [5.448, 8.271, 10.322], [10.26, 2.956, 8.691], [2.582, 0.539, 6.483], [6.294, 7.138, 6.54], [3.634, 10.161, 10.454], [7.734, 7.048, 5.859], [2.015, 5.581, 12.224], [8.485, 4.723, 9.589], [8.426, 5.185, 11.146], [6.971, 0.823, 11.567], [9.834, 5.135, 11.937], [1.41, 0.942, 10.311], [10.331, 5.324, 7.471], [3.473, 2.38, 9.927], [0.944, 4.996, 9.928], [8.712, 3.136, 9.172], [7.237, 4.554, 14.996], [3.7, 4.014, 5.792], [6.058, 8.798, 8.958], [10.328, 10.014, 17.643], [2.054, 7.375, 22.182], [5.552, 0.692, 23.709], [0.304, 1.005, 21.883], [5.551, 3.499, 23.647], [8.958, 7.596, 19.99], [9.055, 2.124, 22.177], [5.717, 1.085, 18.262], [2.078, 7.664, 20.002], [2.052, 0.692, 23.704], [10.689, 8.6, 16.285], [5.927, 1.521, 15.933], [5.555, 8.752, 23.655], [5.555, 7.376, 22.186], [2.098, 7.937, 16.418], [5.531, 10.184, 19.798], [3.805, 10.04, 23.281], [7.246, 7.678, 18.104], [0.306, 10.042, 23.279], [0.715, 4.914, 17.362], [3.803, 1.006, 21.889], [9.054, 5.939, 23.707], [5.549, 5.938, 23.709], [7.308, 8.784, 21.704], [3.669, 9.292, 19.678], [0.304, 6.258, 21.887], [9.072, 1.051, 18.417], [5.614, 7.65, 20.077], [2.052, 5.938, 23.702], [3.803, 6.259, 21.887], [2.05, 3.499, 23.642], [7.303, 6.26, 21.894], [5.719, 2.312, 19.989], [3.797, 3.528, 21.692], [0.301, 4.788, 23.271], [4.692, 3.703, 15.119], [0.303, 8.779, 21.701], [7.481, 2.502, 17.943], [0.422, 3.642, 19.6], [3.8, 4.789, 23.273], [5.552, 2.124, 22.18], [9.123, 10.175, 19.917], [1.86, 5.042, 19.691], [7.305, 10.042, 23.285], [7.043, 5.119, 17.709], [2.052, 2.124, 22.173], [5.492, 6.461, 18.422], [2.057, 8.75, 23.65], [9.052, 3.5, 23.646], [0.299, 3.53, 21.688], [2.126, 6.426, 18.282], [8.894, 6.476, 18.255], [0.334, 9.033, 19.614], [1.92, 10.174, 19.621], [7.302, 3.533, 21.694], [7.304, 1.009, 21.895], [9.055, 8.751, 23.659], [6.068, 2.482, 12.938], [3.811, 5.412, 17.947], [7.302, 4.789, 23.278], [7.269, 3.79, 19.595], [7.279, 9.05, 19.643], [9.873, 1.012, 13.127], [9.058, 0.693, 23.706], [3.755, 1.965, 15.758], [1.97, 2.468, 20.029], [5.644, 4.971, 19.806], [10.637, 3.281, 15.193], [9.068, 2.341, 20.035], [3.812, 8.782, 21.699], [9.08, 4.867, 19.431], [9.055, 7.378, 22.187], [10.215, 9.577, 13.051], [7.462, 9.681, 14.83], [0.746, 9.147, 11.451], [7.017, 7.065, 13.618], [4.949, 9.446, 12.638], [3.757, 3.736, 19.452], [3.888, 8.922, 16.35], [10.398, 2.558, 17.798], [4.76, 2.85, 17.671], [6.356, 3.505, 16.423], [0.639, 9.672, 14.764], [10.729, 7.45, 18.171], [0.805, 2.25, 13.63], [2.255, 2.789, 16.802], [5.882, 4.407, 13.567], [8.093, 9.182, 11.965], [4.121, 10.386, 15.082], [3.859, 7.922, 18.195], [7.229, 7.864, 15.429], [9.012, 7.354, 16.237], [5.414, 7.552, 16.197], [2.624, 1.885, 14.155], [5.98, 0.312, 13.811]]}, "run_times": ["melt and quench of 2 cells with the learned potential PET-MAD, 64 runs (167 atoms): 2,305 to 6,877 s each on 4 vCPUs (AMD EPYC, Intel Xeon).", "r²SCAN relaxation, 128 runs (167 atoms): 154 to 1,148 s each on 16 vCPUs (AMD EPYC, Intel Xeon).", "HSE06 single point, 4 runs (167 atoms): 559 to 958 s each on 16 vCPUs (AMD EPYC, Intel Xeon)."]}